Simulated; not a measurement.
{"material": "amorphous Hf₈₄Al₉Zr₇ oxide", "family": "amorphous high-κ oxides", "design": {"base": "Hf", "second": "Zr", "second_percent": 7, "third": "Al", "third_percent": 9, "fourth": null, "fourth_percent": 0, "nitrogen": 0}, "nominal_atomic_percent": {"Al": 3.05, "Hf": 28.43, "O": 66.16, "Zr": 2.37}, "method": "One cell of this glass, which learned potentials quenched from the melt and DFT then relaxed. One cell's values scatter about the glass's. Springs kept the hot anions from pairing. So fast a quench leaves more disorder than a real glass has, and the composition may really crystallise or unmix. VASP then calculated the cells in r²SCAN+rVV10 at one k-point, without spin. A cell counts as relaxed if no force is over 0.15 eV/Å. A learned potential proposes how the ions follow a strain or a field, and directions in which it slides are pinned. That can leave one cell's modulus a fifth too high. The moduli are Voigt's averages, an upper bound. Neighbours are counted within 1.32 times the cation's usual distance to its three nearest anions, and their means are over the cations. The mean bond length averages each kind of bond's median. The formation energy is from the elements' crystals and molecules, whose runs had their own cutoff and k-meshes, with no correction. The electrons' responses are plain r²SCAN's. The spectrum is of independent electrons on a finer mesh, with the empty bands raised by HSE06's shift. Tauc's line is fitted where α is 30,000 to 200,000 per cm, and no gap is given where it ends well below the cells' lowest transitions. The index is at 633 nm, from ε∞ in a finite field, with that spectrum's dispersion.", "check_against_measurements": {"summary": "Against measurements on dense films and bulk glasses of oxides and oxynitrides, this method's mean error, and its root-mean-square error in a change, were: density 1% low and 5% (45 cases); Young's modulus 18% low and 21% (29 cases); index 1% high and 3% (34 cases); dielectric constant κ 3% low and 37% (76 cases); Tauc gap 13% low and 23% (31 cases, and 1 with no value). Over amorphous materials of all sorts, they were 1% high and 2% for 50 bond lengths, and 1% high and 13% for 53 coordination numbers. No formation energy or thermal conductivity was compared.", "properties": {"density": {"bar": "met", "least_change_taken_as_resolved": "12%"}, "Young's modulus": {"bar": "missed, with an error in a change of 21% (23% among films), against a bar of 11% and 64% for predicting no change", "least_change_taken_as_resolved": "26%"}, "refractive index": {"bar": "missed, with an error in a change of 4.1% among films, against a bar of 3.5% and 19% for predicting no change", "least_change_taken_as_resolved": "7%"}, "dielectric constant κ": {"bar": "missed, with an error in a change of 37% (45% among films), against a bar of 15% and 90% for predicting no change", "least_change_taken_as_resolved": "57%"}, "Tauc gap": {"bar": "missed, with an error in a change of 23%, against a bar of 9% and 39% for predicting no change", "least_change_taken_as_resolved": "26%"}, "mean bond length": {"bar": "missed, with an error in a change of 2.7% among films, against a bar of 2% and 22% for predicting no change", "least_change_taken_as_resolved": "4%"}, "mean coordination number": {"bar": "missed, with an error in a change of 13% (15% among films), against a bar of 10% and 69% for predicting no change", "least_change_taken_as_resolved": "17%"}}}, "atoms_in_the_cell": {"Al": 4, "Hf": 29, "O": 68, "Zr": 2}, "density_g_per_cm3": 8.798, "youngs_modulus_gpa": 158.317, "mean_coordination": 6.314, "mean_bond_length_angstrom": 2.088, "formation_energy_ev_per_atom": -3.672, "bulk_modulus_gpa": 152.793, "shear_modulus_gpa": 59.638, "failures": [], "structure_from_the_learned_potential": {"cubic_cell_side_angstrom": 10.771, "positions_angstrom": {"Al": [[4.452, 3.458, 9.353], [6.225, 0.51, 4.1], [4.763, 0.53, 9.659], [4.389, 9.332, 6.012]], "Hf": [[1.872, 9.871, 7.604], [9.847, 9.026, 6.426], [7.075, 10.75, 1.021], [2.235, 4.409, 3.881], [1.629, 4.761, 10.29], [2.372, 9.337, 0.248], [4.504, 1.682, 2.184], [9.801, 3.896, 4.029], [4.233, 5.036, 1.471], [1.742, 1.591, 9.709], [0.256, 6.656, 1.876], [9.439, 0.78, 4.43], [8.061, 3.431, 9.48], [9.615, 5.518, 7.104], [10.412, 7.849, 9.724], [4.503, 6.584, 5.094], [8.953, 0.088, 9.206], [2.07, 9.558, 3.906], [7.544, 3.284, 1.796], [7.329, 6.909, 0.066], [10.566, 2.299, 7.327], [7.102, 7.699, 7.621], [7.75, 6.487, 4.227], [6.785, 0.735, 7.116], [5.926, 4.421, 7.003], [4.046, 1.695, 6.085], [1.308, 1.69, 2.169], [3.769, 7.259, 8.89], [2.429, 4.648, 7.053]], "O": [[2.141, 5.694, 1.373], [5.498, 3.486, 1.446], [6.148, 3.612, 9.003], [3.79, 4.827, 10.232], [1.568, 3.434, 8.7], [0.47, 4.31, 6.475], [6.7, 0.171, 9.568], [8.944, 5.172, 5.301], [6.6, 1.545, 2.454], [0.824, 2.854, 3.721], [4.835, 1.713, 4.172], [0.311, 0.084, 3.131], [4.88, 0.824, 7.886], [1.626, 1.158, 7.639], [8.298, 1.797, 8.025], [1.395, 0.387, 0.558], [7.571, 5.482, 7.711], [5.7, 10.085, 2.905], [8.426, 7.449, 6.064], [3.658, 8.428, 4.632], [8.388, 7.713, 9.253], [9.165, 7.332, 3.144], [3.067, 3.19, 2.321], [9.23, 7.414, 0.804], [1.761, 8.375, 9.256], [4.962, 0.27, 0.677], [5.647, 6.383, 1.217], [2.522, 5.827, 5.376], [10.463, 7.182, 7.701], [3.012, 10.647, 5.823], [8.352, 10.572, 2.666], [0.123, 5.984, 10.522], [2.858, 3.22, 5.429], [8.998, 10.128, 0.25], [7.604, 0.823, 5.139], [3.023, 10.597, 9.453], [0.808, 8.162, 3.174], [9.671, 3.981, 8.435], [6.72, 8.711, 0.896], [6.166, 5.351, 5.255], [5.87, 7.117, 9.166], [5.982, 7.364, 3.653], [2.226, 5.934, 8.614], [3.956, 8.079, 10.722], [3.082, 8.958, 2.162], [3.98, 5.493, 3.399], [9.48, 9.485, 4.553], [2.822, 0.624, 2.896], [3.821, 2.085, 10.153], [4.007, 3.403, 7.637], [8.096, 4.797, 3.01], [5.523, 10.622, 5.683], [7.94, 9.725, 7.494], [10.475, 9.635, 8.506], [0.57, 8.531, 0.749], [0.399, 5.283, 3.344], [7.847, 4.809, 0.186], [9.61, 2.573, 5.521], [3.604, 8.748, 7.532], [6.03, 2.547, 6.343], [8.01, 2.079, 0.185], [9.121, 2.399, 2.867], [1.178, 2.982, 0.472], [4.387, 5.837, 7.14], [10.132, 0.382, 6.404], [5.649, 8.024, 6.298], [1.06, 9.012, 5.965], [10.443, 1.458, 9.278]], "Zr": [[5.071, 8.362, 2.103], [9.722, 9.201, 2.37]]}}, "structure_relaxed_by_dft": {"cubic_cell_side_angstrom": 10.735, "positions_angstrom": {"Al": [[4.454, 3.44, 9.343], [6.201, 0.52, 4.088], [4.75, 0.515, 9.629], [4.373, 9.301, 5.988]], "Hf": [[1.859, 9.831, 7.581], [9.814, 8.994, 6.393], [7.059, 10.714, 1.016], [2.218, 4.396, 3.881], [1.614, 4.756, 10.251], [2.37, 9.314, 0.253], [4.473, 1.666, 2.177], [9.759, 3.88, 4.021], [4.213, 5.007, 1.468], [1.737, 1.596, 9.67], [0.243, 6.633, 1.877], [9.411, 0.775, 4.392], [8.063, 3.423, 9.44], [9.592, 5.51, 7.068], [10.376, 7.838, 9.698], [4.475, 6.566, 5.073], [8.93, 0.093, 9.179], [2.047, 9.537, 3.899], [7.522, 3.264, 1.776], [7.298, 6.883, 0.065], [10.527, 2.288, 7.285], [7.083, 7.677, 7.598], [7.708, 6.456, 4.218], [6.767, 0.744, 7.086], [5.904, 4.408, 6.99], [4.021, 1.688, 6.077], [1.278, 1.703, 2.165], [3.748, 7.224, 8.864], [2.422, 4.631, 7.035]], "O": [[2.13, 5.68, 1.359], [5.475, 3.461, 1.419], [6.144, 3.59, 8.985], [3.779, 4.825, 10.184], [1.565, 3.428, 8.657], [0.465, 4.294, 6.41], [6.679, 0.167, 9.537], [8.885, 5.139, 5.287], [6.575, 1.54, 2.446], [0.825, 2.824, 3.759], [4.813, 1.719, 4.16], [0.31, 0.073, 3.12], [4.862, 0.825, 7.864], [1.633, 1.166, 7.599], [8.289, 1.799, 7.995], [1.404, 0.395, 0.561], [7.556, 5.453, 7.705], [5.679, 10.055, 2.909], [8.402, 7.406, 6.049], [3.636, 8.399, 4.617], [8.364, 7.696, 9.22], [9.133, 7.279, 3.14], [3.036, 3.177, 2.304], [9.192, 7.387, 0.809], [1.769, 8.343, 9.228], [4.936, 0.226, 0.678], [5.628, 6.357, 1.216], [2.504, 5.819, 5.357], [10.433, 7.177, 7.669], [2.994, 10.607, 5.8], [8.33, 10.557, 2.652], [0.105, 5.972, 10.474], [2.864, 3.225, 5.424], [8.985, 10.062, 0.246], [7.582, 0.815, 5.122], [3.006, 10.567, 9.404], [0.799, 8.128, 3.168], [9.669, 3.978, 8.4], [6.718, 8.68, 0.895], [6.138, 5.335, 5.245], [5.853, 7.08, 9.137], [5.952, 7.342, 3.64], [2.188, 5.922, 8.585], [3.964, 8.069, 10.684], [3.061, 8.934, 2.16], [3.966, 5.464, 3.391], [9.43, 9.437, 4.525], [2.798, 0.629, 2.896], [3.817, 2.072, 10.147], [4.002, 3.392, 7.632], [8.037, 4.761, 3.01], [5.494, 10.6, 5.67], [7.924, 9.695, 7.471], [10.465, 9.62, 8.474], [0.575, 8.507, 0.747], [0.391, 5.251, 3.331], [7.841, 4.784, 0.193], [9.542, 2.562, 5.501], [3.6, 8.719, 7.51], [6.016, 2.543, 6.321], [8.002, 2.046, 0.17], [9.136, 2.381, 2.809], [1.152, 2.983, 0.465], [4.358, 5.82, 7.129], [10.118, 0.378, 6.365], [5.635, 8.004, 6.269], [1.059, 8.975, 5.928], [10.414, 1.464, 9.245]], "Zr": [[5.046, 8.344, 2.083], [9.675, 9.149, 2.349]]}}, "run_times": ["melt and quench on the learned potential PET-MAD-S 1.6 (with VASP's single points, to correct its pressure), 6 runs (100 to 103 atoms): 3,586 to 6,032 s each on 4 vCPUs (AMD EPYC, Intel Xeon).", "r²SCAN+rVV10 relaxation in VASP, 6 runs (100 to 103 atoms): 285 to 550 s each on 16 vCPUs (AMD EPYC, Intel Xeon).", "r²SCAN response to a field in VASP, 4 runs (100 to 101 atoms): 1,175 to 1,903 s each on 16 vCPUs (AMD EPYC, Intel Xeon).", "r²SCAN+rVV10 force constants in VASP, 4 runs (100 to 101 atoms): 643 to 826 s each on 16 vCPUs (AMD EPYC, Intel Xeon).", "r²SCAN+rVV10 elastic constants in VASP, 6 runs (100 to 103 atoms): 806 to 1,464 s each on 16 vCPUs (AMD EPYC, Intel Xeon).", "HSE06 levels in VASP, 4 runs (100 to 101 atoms): 207 to 321 s each on 16 vCPUs (AMD EPYC).", "r²SCAN optical spectrum in VASP, 4 runs (100 to 101 atoms): 555 to 875 s each on 16 vCPUs (AMD EPYC)."]}